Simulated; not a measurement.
{"formula": "La2SiO5", "space_group": "C2/c", "property": "effective masses", "method": {"name": "r²SCAN without spin–orbit coupling or phonons, as the bare bands' conductivity masses, averaged over each edge's carriers at 300 K", "program": "The DFT code and BoltzTraP2 26.3.1", "known_error": "In our tests against HSE06 with spin–orbit coupling, r²SCAN's mean masses were 8% off for the electrons of 12 semiconductors and 13% off for the holes of nine, which were mostly too light."}, "notes": ["A carrier's mass is the harmonic mean over directions.", "The distance to the next band is the least at one k-point, among the states within 0.1 eV of the edge.", "The remaining notes are on the crystal's structure and ground state.", "The gap in r²SCAN is typically 20 to 30% too narrow, by our tests."], "caution": "The crystal's structure or ground state is in some doubt; see the notes after the results.", "values": {"electron_mass_mₑ": 0.88, "electron_masses_by_direction_mₑ": {"at 3° from the normal to the ab plane": 0.71, "at 3° from a": 0.97, "along b": 1.0}, "electron_density_of_states_mass_mₑ": 0.84, "effective_density_of_conduction_states_at_300_K_per_cm3": 1.9e+19, "conduction_bottom_at": "Γ", "distance_to_the_next_conduction_band_eV": 0.42, "hole_mass_mₑ": 2.6, "hole_masses_by_direction_mₑ": {"normal to the bc plane": 1.1, "along c": 6.1, "along b": 8.9}, "hole_density_of_states_mass_mₑ": 3.5, "effective_density_of_valence_states_at_300_K_per_cm3": 1.6e+20, "valence_top_at": "Γ", "distance_to_the_next_valence_band_eV": 0.0}, "structure": {"cell": {"a": 11.433, "b": 11.853, "c": 11.655, "beta": 98.8}, "sites": [["La", "8f", 0.0253, 0.1383, 0.4294], ["La", "8f", 0.1411, 0.3571, 0.9302], ["La", "8f", 0.1915, 0.3327, 0.2575], ["Si", "4e", 0, 0.8725, 0.25], ["Si", "8f", 0.1683, 0.4023, 0.5595], ["O", "4e", 0, 0.248, 0.25], ["O", "8f", 0.0217, 0.0514, 0.637], ["O", "8f", 0.0595, 0.3123, 0.5389], ["O", "8f", 0.1155, 0.2077, 0.7898], ["O", "8f", 0.1293, 0.4818, 0.1197], ["O", "8f", 0.1659, 0.22, 0.0767], ["O", "8f", 0.2047, 0.4439, 0.4344], ["O", "8f", 0.2159, 0.1567, 0.3661]], "relaxed_in": "r²SCAN", "starting_structure": "a calculated one from the Materials Project"}, "ground_state": {"method": "r²SCAN", "program": "dft", "energy_above_hull_meV_per_atom": 76, "magnetic_order": "none"}, "notes_on_the_results": {"notes": ["The remaining notes are on the crystal's structure and ground state.", "The crystal lies 76 meV per atom above another structure of this formula, one from the Materials Project in space group P2_1/c."]}, "run_times": {"this_property": ["r²SCAN single point with band energies, 6 runs (48 atoms, 16 k-points): from 18 s (bands at 12 k-points) to 2.8 min (bands at 320 k-points) on 16 vCPUs (AMD EPYC), summing to 10 min.", "BoltzTraP2, band interpolation and Boltzmann transport (48 atoms, 14 bands, 439 irreducible k-points): 11 s on 4 vCPUs (Intel Xeon).", "Together these used 2.7 vCPU-hours."]}}